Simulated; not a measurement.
{"formula": "YbNi4As2", "space_group": "P4_2/mnm", "property": "optical response and colour of a metal", "method": {"name": "r²SCAN", "program": "dft", "known_error": "In our tests on 21 metals, its reflectance near 633 nm missed the measured one by 4 percentage points in the median, but by 19 to 28 in copper, TiN and AuAl₂, and in an earlier test by 38 in VN."}, "notes": ["The spectrum is that of independent particles, without local fields or spin–orbit coupling. The free electrons' damping isn't calculated, but taken as 0.1 eV. The transitions between bands are smeared by 0.1 eV, and their lifetimes, which would smooth peaks and dips, are left out.", "A reflectance is a flat surface's at normal incidence, and the colour is that of its mirror reflection in daylight. They and ε are means over polarisations. The film is free-standing and has that mean ε, and the sunlight is AM1.5G. The sphere is far smaller than the wavelength, and a value for a range is a mean over photon energy.", "Correlation, which makes the electrons of a narrow f band heavier, is left out, so the real plasma energies are probably lower. r²SCAN misplaces the f levels of Yb, so the transitions from or to them are unreliable.", "The lowest plasmon is taken as the first energy at which ε₁ rises through zero with an ε₂ under 2, or under 5 if that zero is sharp. The strongest peak of energy loss can lie far higher. Over 8 eV ε₁ often grazes zero, so the plasmon can be many eV wide, and another zero could have counted. Its energy hasn't been tested against measurement.", "The remaining notes are on the crystal's structure and ground state.", "r²SCAN binds trivalent Yb too weakly, by about 0.6 eV for each Yb atom beyond its usual error, and divalent YbCl₂ by 0.4, in our tests against measurement. It also puts Yb's filled 4f levels too high, which narrows the gap of a compound of divalent Yb or closes it."], "caution": "The crystal's structure or ground state is in some doubt; see the notes after the results.", "values": {"unscreened_plasma_energy_of_free_electrons_eV": 3.0, "least_unscreened_plasma_energy_over_polarisations_eV": 2.79, "polarisation_of_plasmon_and_onset": "along c", "lowest_plasmon_eV": 17.52, "interband_onset_eV": null, "reflectance_percent": {"450 nm": 44, "550 nm": 52, "633 nm": 52, "650 nm": 53}, "permittivity_at_633_nm": {"ε1": -2.4, "ε2": 15}, "interband_ε2": {"0.5 eV": 105, "0.75 eV": 51, "1 eV": 31, "1.25 eV": 24, "1.5 eV": 17, "2 eV": 15, "3 eV": 8.2, "5 eV": 6.7}, "plasmonic_quality_−ε1/ε2_at_633_nm": 0.16, "colour_CIELAB": {"L*": 77, "a*": -2, "b*": 8, "C*": 8}, "sunlight_absorbed_by_an_opaque_piece_percent": 41, "daylight_through_a_10_nm_film_percent": 32, "width_of_hyperbolic_range_eV": 0.0, "absorption_of_a_small_sphere_in_water_um2_per_um3": {"400 to 700 nm": 23, "700 to 1350 nm": 6.6}, "mean_interband_ε2_from_800_to_2500_nm": 40}, "structure": {"cell": {"a": 7.212, "c": 3.699}, "sites": [["Yb", "2a", 0, 0, 0], ["Ni", "8i", 0.1549, 0.5859, 0], ["As", "4f", 0.2806, 0.2806, 0]], "relaxed_in": "r²SCAN", "starting_structure": "a calculated one from the Materials Project"}, "ground_state": {"method": "r²SCAN", "program": "dft", "energy_above_hull_meV_per_atom": 1, "magnetic_order": "none"}, "notes_on_the_results": {"notes": ["The free electrons' plasma energy is 3.00 eV (2.8 across c and 3.4 along c). The plasmon is given for light polarised along c, where the crystal conducts best. That polarisation's ε₁ first rises through zero at 2.77 eV, but with an ε₂ of 8.6 that is too damped to count as a plasmon. The lowest zero that is sharp, or has little loss, is the plasmon at 17.52 eV.", "For light polarised along c, the ε₂ of the transitions between bands is already over 1 at 0.3 eV, the lowest energy that is looked at, so no onset is given. A clear window, in which it stays under 1 just above the plasmon, is looked for only where the plasmon lies under 5 eV.", "The absorption of a small sphere of it in water has no strong, clear peak between 0.5 and 5 eV. The sphere's plasmon needs ε₁ near −3.5 and a small ε₂.", "From 7.10 eV to 7.66 eV, ε₁ is negative for one polarisation and positive for another, and that is the widest of several such stretches. But to count as hyperbolic it has to be larger in size than ε₂ in both, and no such range is 0.05 eV wide. Within that stretch it comes nearest at 7.36 eV, where ε is 0.66 + 6.5i across c and −0.31 + 5.9i along c.", "The remaining notes are on the crystal's structure and ground state.", "Spin–orbit coupling takes the ground state's density of states at the Fermi level from 0.89 to 1.15 per eV per atom. So large a change may come from a sharp peak, and is then unreliable."]}, "run_times": {"this_property": ["r²SCAN single point with independent-particle optics (14 atoms, 300 k-points, 150-point k-mesh for the optics, 238 bands, k·p interpolation between the k-points): 2.5 min on 4 vCPUs (AMD EPYC)."]}}